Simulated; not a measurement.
{"formula": "YbSe", "space_group": "Fm-3m", "property": "the elastic constants, and the bulk, shear and Young's moduli, in a hybrid", "method": {"name": "small strains in a hybrid, starting from the crystal as relaxed in r²SCANh", "program": "dft", "run_in": "r²SCANh", "as_run": ["The DFT code strained the relaxed crystal in r²SCANh. Its stresses are corrected for a coarse k-mesh by runs of r²SCAN. r²SCAN has next to no gap there, so that correction is rough. With unscreened exchange a metal's shear constants may be further off."], "in_general": "The crystal is strained slightly along each independent direction, in the hybrid that relaxed it and its own magnetic order. Each cell's atoms are relaxed on a coarse k-mesh, and r²SCAN's change of stress on a fine one corrects for that, except in a magnetic or correlated insulator, or where a strain nearly closes r²SCAN's gap. The moduli are Hill's means at 0 K. The DFT code relaxes the crystal and each strained cell's atoms, and gives the stresses. Our own scripts combine them and fit the constants."}, "caution": "Some of these results are doubtful; see the notes after them.", "structure": {"cell": {"a": 5.889}, "sites": [["Yb", "4a", 0, 0, 0], ["Se", "4b", 0.5, 0.5, 0.5]], "relaxed_in": "r²SCANh", "starting_structure": "a measured one from the Crystallography Open Database"}, "values": {"bulk_modulus_in_GPa": 52, "shear_modulus_in_GPa": 41, "Young's_modulus_in_GPa": 98}, "notes_on_the_results": {"notes": ["The DFT code strained the relaxed crystal in r²SCANh. Its stresses are corrected for a coarse k-mesh by runs of r²SCAN. r²SCAN has next to no gap there, so that correction is rough. With unscreened exchange a metal's shear constants may be further off.", "Elastic constants in GPa (atoms relaxed under strains of about 2%): C₁₁ = 133, C₁₂ = 11.6, C₄₄ = 31.6.", "A polycrystal, by Hill's mean: bulk modulus 51.9 GPa, shear modulus 41.1 GPa, Young's modulus 97.5 GPa, Poisson's ratio 0.19.", "With 1,331 k-points on the coarse mesh in place of 1,024, the bulk and shear moduli are 51.8 and 41.1 GPa, and single strains' stiffnesses move by up to 1%.", "Held at the hybrid's lattice and not its own, and with its atoms relaxed, r²SCAN gives a bulk modulus of 48.3 GPa and a shear modulus of 40.5 GPa."], "on_the_method": {"caveats": ["With 1,331 k-points on the coarse mesh in place of 1,024, the bulk and shear moduli are 51.8 and 41.1 GPa, and single strains' stiffnesses move by up to 1%."]}}, "run_times": {"this_calculation": ["r²SCAN relaxation in a fixed cell for the elastic constants (2 atoms, 20×20×20 k-mesh, 1 step): 17 s on 4 vCPUs (Intel Xeon).", "r²SCAN relaxation in a fixed cell for the elastic constants, 2 runs (2 atoms, 20×20×20 k-mesh, 1 step): 22 to 33 s each on 16 vCPUs (Intel Xeon).", "r²SCANh relaxation in a fixed cell for the elastic constants, 2 runs (2 atoms, 1,024 k-points, 1 step): 2.5 to 3.7 min each on 16 vCPUs (Intel Xeon).", "r²SCAN single point for the elastic constants, 6 runs (2 atoms): from 13 s (1,024 k-points) to 70 s (20×20×20 k-mesh) on 4 vCPUs (Intel Xeon), summing to 3.1 min.", "r²SCANh single point for the elastic constants, 2 runs (2 atoms, 11×11×11 k-mesh): 76 to 85 s each on 16 vCPUs (AMD EPYC).", "Together these used 2.8 vCPU-hours."]}}